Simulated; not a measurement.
{"material": "amorphous Ge₆Se₉₄", "family": "selector and phase-change alloys", "design": {"base": "Se", "second": "Ge", "second_percent": 6, "third": null, "third_percent": 0, "fourth": null, "fourth_percent": 0}, "nominal_atomic_percent": {"Ge": 6.0, "Se": 94.0}, "method": "One cell of this glass, which learned potentials quenched from the melt and DFT then relaxed. One cell's values scatter about the glass's. The melts were cooled under a load, which was chosen to bring six trial glasses near their measured densities. So fast a quench leaves more disorder than a real glass has, and the composition may really crystallise or unmix. VASP then calculated the cells in r²SCAN+rVV10 at one k-point, without spin. A cell counts as relaxed if no force is over 0.15 eV/Å. A learned potential proposes how the ions follow a strain or a field, and directions in which it slides are pinned. That can leave one cell's modulus a fifth too high. The moduli are Voigt's averages, an upper bound. Neighbours are counted within 0.4 Å of the sum of their covalent radii but not across four-membered rings, and their means are over the atoms. The mean bond length averages each kind of bond's median. The formation energy is from the elements' crystals and molecules, whose runs had their own cutoff and k-meshes, with no correction. The electrons' responses are plain r²SCAN's. The spectrum is of independent electrons on a finer mesh, with the empty bands raised by HSE06's shift. Tauc's line is fitted where α is 100,000 to 400,000 per cm. The index is at 1550 nm, from that spectrum alone. The index leaves out the defects' absorption, below the Tauc gap or under 0.25 eV in r²SCAN. A nearly gapless cell's index can be a fifth from the others'.", "check_against_measurements": {"summary": "Against measurements on chalcogenide films and glasses, this method's mean error, and its root-mean-square error in a change, were: density 3% low and 4% (32 cases, and 1 with no value); Young's modulus 14% low and 20% (32 cases); index 7% high and 11% (18 cases); dielectric constant κ 4% high and 24% (8 cases, and 2 with no value); Tauc gap 22% low and 29% (27 cases). Over amorphous materials of all sorts, they were 1% high and 2% for 50 bond lengths, and 1% high and 13% for 53 coordination numbers. Between like materials the Tauc gap did no better than predicting no change. There were too few cases to judge dielectric constant κ. No formation energy or thermal conductivity was compared.", "properties": {"density": {"bar": "met", "least_change_taken_as_resolved": "10%"}, "Young's modulus": {"bar": "missed, with an error in a change of 20%, against a bar of 13% and 44% for predicting no change", "least_change_taken_as_resolved": "22%"}, "refractive index": {"bar": "missed, with an error in a change of 11%, against a bar of 3.5% and 22% for predicting no change", "least_change_taken_as_resolved": "13%"}, "mean bond length": {"bar": "missed, with an error in a change of 2.7% among films, against a bar of 2% and 22% for predicting no change", "least_change_taken_as_resolved": "4%"}, "mean coordination number": {"bar": "missed, with an error in a change of 13% (15% among films), against a bar of 10% and 69% for predicting no change", "least_change_taken_as_resolved": "17%"}}, "failed": {"Tauc gap, between like materials": "an error in a change of 29%, against a bar of 9% and 24% for predicting no change"}}, "atoms_in_the_cell": {"Ge": 6, "Se": 94}, "density_g_per_cm3": 4.128, "youngs_modulus_gpa": 10.544, "mean_coordination": 2.12, "mean_bond_length_angstrom": 2.362, "formation_energy_ev_per_atom": 0.037, "bulk_modulus_gpa": 10.193, "shear_modulus_gpa": 3.971, "failures": [], "structure_from_the_learned_potential": {"cubic_cell_side_angstrom": 14.663, "positions_angstrom": {"Ge": [[8.555, 0.134, 1.767], [14.237, 1.796, 4.127], [9.761, 4.967, 10.77], [8.073, 5.815, 7.493], [13.184, 1.694, 11.639], [3.071, 4.495, 10.79]], "Se": [[1.307, 7.991, 0.378], [4.94, 10.697, 3.121], [12.245, 2.314, 13.736], [13.727, 11.901, 7.593], [7.277, 8.947, 14.035], [1.018, 1.887, 0.978], [5.394, 0.779, 5.715], [7.764, 1.127, 9.891], [1.165, 9.183, 6.567], [14.462, 13.471, 12.943], [13.984, 14.032, 8.601], [0.989, 6.099, 4.856], [8.137, 13.096, 3.383], [10.288, 14.3, 0.195], [9.238, 1.437, 11.69], [6.105, 6.998, 6.832], [9.622, 3.576, 1.736], [8.334, 4.043, 5.914], [2.917, 14.05, 13.893], [0.912, 4.176, 11.739], [6.012, 12.118, 14.599], [1.682, 2.386, 3.214], [11.229, 9.969, 12.96], [3.586, 4.264, 6.003], [2.974, 6.745, 9.939], [10.195, 9.803, 1.593], [0.173, 11.219, 12.512], [11.521, 11.475, 6.88], [14.111, 2.453, 6.403], [4.843, 3.623, 2.476], [6.796, 0.959, 0.4], [12.45, 14.105, 11.783], [8.53, 5.516, 2.346], [8.938, 12.481, 9.461], [7.69, 9.997, 5.392], [3.105, 1.62, 14.657], [7.143, 7.8, 4.877], [2.466, 7.227, 6.324], [12.469, 2.871, 2.964], [13.813, 5.867, 6.268], [11.988, 4.75, 9.962], [14.399, 9.685, 0.833], [2.411, 12.157, 5.661], [4.297, 7.96, 11.447], [11.345, 11.729, 4.553], [7.944, 9.288, 1.599], [1.337, 10.329, 4.552], [9.969, 2.904, 7.164], [3.183, 4.703, 1.1], [6.401, 8.286, 10.469], [11.687, 7.705, 12.771], [12.12, 4.643, 13.951], [7.678, 4.894, 9.619], [4.129, 5.785, 13.893], [4.484, 8.359, 2.587], [9.995, 10.379, 9.562], [0.911, 1.793, 11.75], [13.762, 13.753, 1.747], [1.55, 11.027, 10.607], [10.143, 13.743, 4.469], [11.932, 10.682, 10.812], [6.82, 11.965, 10.357], [4.823, 4.135, 12.343], [5.12, 4.967, 4.364], [2.497, 13.92, 4.135], [5.793, 13.948, 7.475], [3.626, 11.762, 11.36], [5.431, 10.791, 5.355], [13.34, 8.965, 2.813], [5.045, 3.501, 7.794], [3.578, 13.66, 8.312], [3.277, 2.769, 9.124], [9.872, 7.312, 7.697], [8.954, 3.62, 12.564], [9.071, 0.897, 7.914], [12.377, 2.501, 9.54], [9.868, 7.291, 11.26], [7.837, 6.674, 13.683], [6.756, 5.595, 0.781], [4.82, 14.222, 3.785], [13.783, 14.121, 4.104], [6.23, 10.116, 9.026], [8.735, 1.972, 3.258], [11.727, 12.754, 1.207], [13.269, 5.06, 2.756], [3.535, 8.782, 0.512], [14.014, 5.232, 0.51], [0.749, 0.733, 7.339], [3.627, 14.008, 10.614], [3.85, 12.709, 0.849], [11.422, 7.784, 2.155], [6.645, 13.983, 13.401], [12.746, 7.995, 6.019], [10.564, 7.5, 5.408]]}}, "structure_relaxed_by_dft": {"cubic_cell_side_angstrom": 14.676, "positions_angstrom": {"Ge": [[8.591, 0.313, 1.523], [14.202, 1.639, 4.134], [9.644, 5.037, 10.816], [7.986, 5.772, 7.48], [13.31, 1.906, 11.664], [3.037, 4.769, 10.723]], "Se": [[1.392, 8.117, 0.601], [4.769, 10.782, 3.404], [12.179, 2.477, 13.652], [13.423, 11.807, 6.932], [7.368, 8.961, 14.147], [1.059, 1.649, 0.998], [5.75, 0.63, 5.574], [7.858, 1.142, 9.831], [1.075, 8.949, 6.97], [14.588, 13.684, 13.109], [13.334, 13.694, 8.369], [1.064, 6.049, 4.936], [7.787, 13.083, 2.744], [10.153, 14.409, 14.49], [9.325, 1.555, 11.622], [6.039, 7.0, 6.843], [9.822, 3.582, 1.608], [8.236, 4.016, 5.865], [2.9, 13.631, 13.98], [0.839, 4.607, 11.618], [6.317, 12.458, 14.409], [1.731, 1.912, 3.299], [11.383, 10.012, 12.979], [3.54, 4.053, 6.015], [3.042, 7.044, 9.928], [10.396, 9.631, 1.369], [0.328, 11.428, 12.586], [11.218, 11.172, 6.444], [14.096, 2.304, 6.416], [4.842, 3.539, 2.493], [6.825, 1.438, 0.375], [12.701, 14.272, 11.763], [8.626, 5.433, 2.314], [9.153, 12.521, 9.56], [7.766, 9.873, 5.256], [3.093, 1.205, 14.659], [7.145, 7.632, 4.862], [2.413, 7.03, 6.632], [12.65, 3.025, 2.982], [13.78, 5.731, 6.148], [11.861, 4.872, 9.971], [14.645, 9.927, 1.158], [2.515, 11.973, 6.307], [4.238, 8.201, 11.585], [10.741, 11.744, 4.229], [8.099, 9.215, 1.66], [1.448, 10.213, 5.047], [9.981, 2.978, 7.055], [3.126, 4.442, 1.102], [6.426, 8.297, 10.714], [11.711, 7.757, 12.612], [12.355, 4.822, 13.889], [7.611, 4.834, 9.612], [4.034, 5.77, 14.063], [4.634, 8.429, 2.744], [10.407, 10.525, 9.521], [0.968, 2.256, 12.009], [13.441, 13.683, 1.746], [1.338, 11.313, 10.472], [9.049, 13.412, 4.692], [12.237, 10.887, 10.927], [7.227, 11.841, 10.709], [4.693, 4.26, 12.346], [4.882, 4.998, 4.349], [2.459, 13.8, 4.805], [5.932, 13.993, 7.472], [3.6, 11.726, 10.792], [5.573, 10.673, 5.577], [13.46, 9.072, 3.008], [5.073, 3.426, 7.803], [3.666, 14.34, 8.226], [3.284, 2.908, 9.19], [9.795, 7.273, 7.604], [8.82, 3.654, 12.584], [9.215, 0.952, 7.893], [12.502, 2.666, 9.558], [9.795, 7.394, 11.185], [7.734, 6.656, 13.693], [6.755, 5.587, 0.86], [4.661, 13.969, 3.939], [13.261, 14.135, 4.084], [6.484, 10.104, 9.253], [9.409, 1.813, 3.166], [11.398, 12.816, 1.019], [13.697, 5.096, 2.638], [3.645, 8.799, 0.675], [14.358, 5.088, 0.359], [0.309, 0.461, 7.595], [3.779, 14.078, 10.521], [4.162, 12.461, 0.84], [11.721, 7.767, 2.081], [6.451, 14.496, 13.361], [12.717, 7.877, 6.013], [10.536, 7.375, 5.33]]}}, "run_times": ["melt and quench on a learned NEP in LAMMPS, and an anneal on PET-MAD-S 1.6, 6 runs (100 atoms): 904 to 954 s each on 4 vCPUs (AMD EPYC).", "r²SCAN+rVV10 relaxation in VASP, 6 runs (100 atoms): 637 to 1,082 s each on 16 vCPUs (AMD EPYC, Intel Xeon).", "r²SCAN response to a field in VASP, 2 runs (100 atoms): 2,117 to 2,390 s each on 16 vCPUs (AMD EPYC).", "r²SCAN+rVV10 force constants in VASP, 2 runs (100 atoms): 416 to 442 s each on 16 vCPUs (Intel Xeon).", "r²SCAN+rVV10 elastic constants in VASP, 6 runs (100 atoms): 895 to 1,852 s each on 16 vCPUs (AMD EPYC, Intel Xeon).", "HSE06 levels in VASP, 4 runs (100 atoms): 162 to 1,899 s each on 16 vCPUs (AMD EPYC, Intel Xeon).", "r²SCAN optical spectrum in VASP, 4 runs (100 atoms): 315 to 759 s each on 16 vCPUs (AMD EPYC, Intel Xeon).", "r²SCAN response to a field in VASP, with no result, 2 runs: 88 to 89 s each on 16 vCPUs (Intel Xeon)."]}